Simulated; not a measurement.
{"material": "Ge/Hg₀.₀₆₂₅Zn₀.₅Cd₀.₄₃₇₅S on Ge(110)", "family": "junctions between semiconductors of different families", "design": {"substrate": "Ge", "face": "110", "first": "Ge", "second": "Hg0.0625Zn0.5Cd0.4375S"}, "junction": "Ge/Hg₀.₀₆₂₅Zn₀.₅Cd₀.₄₃₇₅S on Ge(110)", "substrate": "Ge", "face": "110", "method": "VASP. Each layer is strained to the substrate's lattice and relaxed in r²SCAN+rVV10. Its band edges are HSE06's, plus the shift that spin–orbit coupling gives the valence edge in r²SCAN. A superlattice of the two, relaxed in r²SCAN, lines them up. An alloy's conduction edge is the centre of its lowest unfolded valley. Its valence edge comes from the centre of its cell's three top levels, split again by the standard three-band formula, with its parents' calculated splitting under this strain and the cell's own strength of spin–orbit coupling.", "check_against_measurements": {"summary": "Against 14 measured junctions between families, the barrier for holes missed by 0.38 eV on average and by up to 0.75. Ten have germanium or its tin alloy as one side, six of them from one laboratory, and all ten steps came out too large in size. Only two join a III–V to a II–VI, and both came out about 0.2 eV too small. The other two, with silicon and copper chloride, came out 0.6 eV too small, and silicon-rich layers were left out of these rules after that was seen. Ten were measured on (001), where the offset depends on the interface's make-up, and all were calculated on (110). Barriers for electrons missed by 0.34 on average, their changes were no better than predicting none, and the gaps weren't scored.", "properties": {"barrier for holes": {"bar": "missed, with values 0.38 eV off on average against a bar of 0.34, though its error in a change is 0.17 where predicting no change has 0.49", "least_change_taken_as_resolved": "0.65 eV"}}, "failed": {"barrier for electrons": "an error in a change of 0.34 eV, against a bar of 0.17 and 0.33 for predicting no change"}}, "limits": "The atoms are at rest and the interfaces abrupt. Each layer is taken as coherent and uniform, whether or not it could be grown so. This method's gaps are mostly too small, by up to about 0.3 eV in cubic III–V compounds, 0.5 in cubic II–VI ones and 0.9 in ZnO, so it can close a narrow gap that is really open. Real interfaces between families mix and dope each other, which is left out. Against the centre of the top levels in cells of 256 atoms, in r²SCAN without spin–orbit coupling, an alloy's valence edge was mostly within 0.04 eV, but up to 0.12 too low in alloys of very unlike anions, whose highest, partly localised level lay up to 0.18 above it. The small cell also mixes the valleys, so the conduction edge can lie 0.3 eV above the cell's lowest level, and is then uncertain by about 0.1.", "definition": "A barrier is the step in energy that a carrier meets in passing from the first layer into the second, as the mean of the superlattice's two interfaces. For electrons it is the second layer's conduction edge less the first's, and for holes the first layer's valence edge less the second's.", "barriers_eV": {"HSE06": {"electrons": -0.251, "holes": 1.833}, "HSE06 with spin–orbit coupling": {"electrons": -0.251, "holes": 1.923}}, "alignment_as_calculated": "of type II, with electrons in the second layer and holes in the first, whose edges lie 0.46 eV apart (within the method's error of touching), though its smaller barrier is near enough to zero for the method's error to change the type", "first_layer": {"material": "Ge", "cell": "four atoms", "unstrained_a_by_Vegards_law_A": 5.65, "mean_strain_in_plane_percent": 0.0, "strain_along_growth_axis_percent": -0.0, "mean_tensile_stress_in_plane_GPa": -0.1, "mean_bond_lengths_A": {"Ge–Ge": 2.447}, "band_gap_eV": {"HSE06": 0.812, "HSE06 with spin–orbit coupling": 0.716}, "HSE06_valleys_above_conduction_edge_eV": {"L": [-0.0, -0.0, 0.0, 0.0], "Γ": [0.09], "Δ": [0.24, 0.24, 0.24], "X": [0.44, 0.44, 0.44]}, "r2SCAN_splitting_of_top_two_valence_bands_eV": 0.0, "structure_before_relaxing": {"cell_A": [[3.995, 0.0, 0.0], [0.0, 5.65, 0.0], [0.0, 0.0, 3.995]], "symbols": ["Ge", "Ge", "Ge", "Ge"], "positions_A": [[0.0, 0.0, 0.999], [0.0, 1.412, 2.996], [1.998, 2.825, 2.996], [1.998, 4.238, 0.999]]}, "structure_after_relaxing": {"cell_A": [[3.995, 0.0, 0.0], [0.0, 5.65, 0.0], [0.0, 0.0, 3.995]], "symbols": ["Ge", "Ge", "Ge", "Ge"], "positions_A": [[0.0, 0.0, 0.999], [0.0, 1.412, 2.996], [1.998, 2.825, 2.996], [1.998, 4.238, 0.999]]}}, "second_layer": {"material": "Hg0.0625Zn0.5Cd0.4375S", "cell": "one special quasirandom structure of 32 atoms", "unstrained_a_by_Vegards_law_A": 5.62, "mean_strain_in_plane_percent": 0.53, "strain_along_growth_axis_percent": -0.7, "mean_tensile_stress_in_plane_GPa": 0.8, "mean_bond_lengths_A": {"Cd–S": 2.531, "Hg–S": 2.554, "Zn–S": 2.348}, "band_gap_eV": {"HSE06": 2.394, "HSE06 with spin–orbit coupling": 2.388}, "HSE06_valleys_above_conduction_edge_eV": {"Γ": [0.0], "L": [1.62, 1.62, 1.68, 1.68], "X": [1.95, 1.96, 1.86], "Δ": [2.07, 2.07, 2.03]}, "splitting_of_top_two_valence_bands_from_its_parents_under_this_strain_eV": 0.038, "small_cells_own_highest_level_above_the_valence_edge_eV": 0.025, "structure_before_relaxing": {"cell_A": [[7.99, 0.0, 0.0], [0.0, 11.3, 0.0], [0.0, 0.0, 7.923]], "symbols": ["Hg", "S", "Zn", "S", "Zn", "S", "Zn", "S", "Zn", "S", "Zn", "S", "Zn", "S", "Cd", "S", "Cd", "S", "Zn", "S", "Cd", "S", "Cd", "S", "Cd", "S", "Cd", "S", "Zn", "S", "Cd", "S"], "positions_A": [[0.0, 0.0, 0.99], [0.0, 1.412, 2.971], [1.998, 2.825, 2.971], [1.998, 4.238, 0.99], [0.0, 0.0, 4.952], [0.0, 1.412, 6.932], [1.998, 2.825, 6.932], [1.998, 4.238, 4.952], [0.0, 5.65, 0.99], [0.0, 7.062, 2.971], [1.998, 8.475, 2.971], [1.998, 9.888, 0.99], [0.0, 5.65, 4.952], [0.0, 7.062, 6.932], [1.998, 8.475, 6.932], [1.998, 9.888, 4.952], [3.995, 0.0, 0.99], [3.995, 1.412, 2.971], [5.993, 2.825, 2.971], [5.993, 4.238, 0.99], [3.995, 0.0, 4.952], [3.995, 1.412, 6.932], [5.993, 2.825, 6.932], [5.993, 4.238, 4.952], [3.995, 5.65, 0.99], [3.995, 7.062, 2.971], [5.993, 8.475, 2.971], [5.993, 9.888, 0.99], [3.995, 5.65, 4.952], [3.995, 7.062, 6.932], [5.993, 8.475, 6.932], [5.993, 9.888, 4.952]]}, "structure_after_relaxing": {"cell_A": [[7.99, 0.0, 0.0], [0.0, 11.3, 0.0], [0.0, 0.0, 7.892]], "symbols": ["Hg", "S", "Zn", "S", "Zn", "S", "Zn", "S", "Zn", "S", "Zn", "S", "Zn", "S", "Cd", "S", "Cd", "S", "Zn", "S", "Cd", "S", "Cd", "S", "Cd", "S", "Cd", "S", "Zn", "S", "Cd", "S"], "positions_A": [[0.045, 0.096, 1.036], [0.001, 1.582, 3.105], [1.968, 2.894, 3.001], [1.869, 4.109, 0.985], [0.034, 0.059, 4.886], [0.132, 1.444, 6.766], [1.968, 2.887, 6.859], [1.998, 4.25, 4.93], [0.039, 5.562, 1.028], [0.13, 6.92, 2.96], [1.957, 8.396, 2.998], [2.005, 9.743, 1.102], [0.038, 5.575, 4.895], [0.006, 6.785, 6.909], [1.952, 8.402, 6.854], [1.863, 9.892, 4.802], [3.941, 0.069, 1.04], [3.997, 1.699, 2.97], [6.025, 2.902, 3.004], [6.111, 4.243, 1.105], [3.946, 0.045, 4.89], [3.878, 1.566, 6.905], [6.037, 2.887, 6.861], [5.991, 4.378, 4.81], [3.946, 5.565, 1.035], [3.874, 7.057, 3.085], [6.043, 8.379, 3.003], [5.977, 9.885, 0.985], [3.956, 5.586, 4.895], [3.998, 6.92, 6.793], [6.047, 8.393, 6.854], [6.112, 10.031, 4.926]]}}, "superlattice_before_relaxing": {"cell_A": [[7.99, 0.0, 0.0], [0.0, 11.3, 0.0], [0.0, 0.0, 31.765]], "symbols": ["Ge", "Ge", "Ge", "Ge", "Ge", "Ge", "Ge", "Ge", "Ge", "Ge", "Ge", "Ge", "Ge", "Ge", "Ge", "Ge", "Ge", "Ge", "Ge", "Ge", "Ge", "Ge", "Ge", "Ge", "Ge", "Ge", "Ge", "Ge", "Ge", "Ge", "Ge", "Ge", "Ge", "Ge", "Ge", "Ge", "Ge", "Ge", "Ge", "Ge", "Ge", "Ge", "Ge", "Ge", "Ge", "Ge", "Ge", "Ge", "Ge", "Ge", "Ge", "Ge", "Ge", "Ge", "Ge", "Ge", "Ge", "Ge", "Ge", "Ge", "Ge", "Ge", "Ge", "Ge", "Hg", "S", "Zn", "S", "Zn", "S", "Zn", "S", "Zn", "S", "Zn", "S", "Zn", "S", "Cd", "S", "Cd", "S", "Zn", "S", "Cd", "S", "Cd", "S", "Cd", "S", "Cd", "S", "Zn", "S", "Cd", "S", "Hg", "S", "Zn", "S", "Zn", "S", "Zn", "S", "Zn", "S", "Zn", "S", "Zn", "S", "Cd", "S", "Cd", "S", "Zn", "S", "Cd", "S", "Cd", "S", "Cd", "S", "Cd", "S", "Zn", "S", "Cd", "S"], "positions_A": [[7.99, 0.0, 0.999], [7.99, 1.412, 2.996], [1.998, 2.825, 2.996], [1.998, 4.238, 0.999], [7.99, 0.0, 4.994], [7.99, 1.412, 6.992], [1.998, 2.825, 6.992], [1.998, 4.238, 4.994], [7.99, 0.0, 8.989], [7.99, 1.412, 10.987], [1.998, 2.825, 10.987], [1.998, 4.238, 8.989], [7.99, 0.0, 12.984], [7.99, 1.412, 14.982], [1.998, 2.825, 14.982], [1.998, 4.238, 12.984], [7.99, 5.65, 0.999], [7.99, 7.062, 2.996], [1.998, 8.475, 2.996], [1.998, 9.888, 0.999], [7.99, 5.65, 4.994], [7.99, 7.062, 6.992], [1.998, 8.475, 6.992], [1.998, 9.888, 4.994], [7.99, 5.65, 8.989], [7.99, 7.062, 10.987], [1.998, 8.475, 10.987], [1.998, 9.888, 8.989], [7.99, 5.65, 12.984], [7.99, 7.062, 14.982], [1.998, 8.475, 14.982], [1.998, 9.888, 12.984], [3.995, 0.0, 0.999], [3.995, 1.412, 2.996], [5.993, 2.825, 2.996], [5.993, 4.238, 0.999], [3.995, 0.0, 4.994], [3.995, 1.412, 6.992], [5.993, 2.825, 6.992], [5.993, 4.238, 4.994], [3.995, 0.0, 8.989], [3.995, 1.412, 10.987], [5.993, 2.825, 10.987], [5.993, 4.238, 8.989], [3.995, 0.0, 12.984], [3.995, 1.412, 14.982], [5.993, 2.825, 14.982], [5.993, 4.238, 12.984], [3.995, 5.65, 0.999], [3.995, 7.062, 2.996], [5.993, 8.475, 2.996], [5.993, 9.888, 0.999], [3.995, 5.65, 4.994], [3.995, 7.062, 6.992], [5.993, 8.475, 6.992], [5.993, 9.888, 4.994], [3.995, 5.65, 8.989], [3.995, 7.062, 10.987], [5.993, 8.475, 10.987], [5.993, 9.888, 8.989], [3.995, 5.65, 12.984], [3.995, 7.062, 14.982], [5.993, 8.475, 14.982], [5.993, 9.888, 12.984], [0.045, 0.096, 17.017], [0.001, 1.582, 19.085], [1.968, 2.894, 18.982], [1.869, 4.109, 16.966], [0.034, 0.059, 20.867], [0.132, 1.444, 22.747], [1.968, 2.887, 22.839], [1.998, 4.25, 20.91], [0.039, 5.562, 17.008], [0.13, 6.92, 18.941], [1.957, 8.396, 18.979], [2.005, 9.743, 17.083], [0.038, 5.575, 20.876], [0.006, 6.785, 22.889], [1.952, 8.402, 22.835], [1.863, 9.892, 20.782], [3.941, 0.069, 17.02], [3.997, 1.699, 18.95], [6.025, 2.902, 18.984], [6.111, 4.243, 17.086], [3.946, 0.045, 20.87], [3.878, 1.566, 22.886], [6.037, 2.887, 22.841], [5.991, 4.378, 20.791], [3.946, 5.565, 17.016], [3.874, 7.057, 19.066], [6.043, 8.379, 18.984], [5.977, 9.885, 16.966], [3.956, 5.586, 20.875], [3.998, 6.92, 22.773], [6.047, 8.393, 22.835], [6.112, 10.031, 20.907], [0.045, 0.096, 24.909], [0.001, 1.582, 26.978], [1.968, 2.894, 26.874], [1.869, 4.109, 24.858], [0.034, 0.059, 28.759], [0.132, 1.444, 30.639], [1.968, 2.887, 30.732], [1.998, 4.25, 28.803], [0.039, 5.562, 24.9], [0.13, 6.92, 26.833], [1.957, 8.396, 26.871], [2.005, 9.743, 24.975], [0.038, 5.575, 28.768], [0.006, 6.785, 30.782], [1.952, 8.402, 30.727], [1.863, 9.892, 28.675], [3.941, 0.069, 24.913], [3.997, 1.699, 26.843], [6.025, 2.902, 26.877], [6.111, 4.243, 24.978], [3.946, 0.045, 28.763], [3.878, 1.566, 30.778], [6.037, 2.887, 30.734], [5.991, 4.378, 28.683], [3.946, 5.565, 24.908], [3.874, 7.057, 26.958], [6.043, 8.379, 26.876], [5.977, 9.885, 24.858], [3.956, 5.586, 28.768], [3.998, 6.92, 30.666], [6.047, 8.393, 30.727], [6.112, 10.031, 28.799]]}, "superlattice_after_relaxing": {"cell_A": [[7.99, 0.0, 0.0], [0.0, 11.3, 0.0], [0.0, 0.0, 31.765]], "symbols": ["Ge", "Ge", "Ge", "Ge", "Ge", "Ge", "Ge", "Ge", "Ge", "Ge", "Ge", "Ge", "Ge", "Ge", "Ge", "Ge", "Ge", "Ge", "Ge", "Ge", "Ge", "Ge", "Ge", "Ge", "Ge", "Ge", "Ge", "Ge", "Ge", "Ge", "Ge", "Ge", "Ge", "Ge", "Ge", "Ge", "Ge", "Ge", "Ge", "Ge", "Ge", "Ge", "Ge", "Ge", "Ge", "Ge", "Ge", "Ge", "Ge", "Ge", "Ge", "Ge", "Ge", "Ge", "Ge", "Ge", "Ge", "Ge", "Ge", "Ge", "Ge", "Ge", "Ge", "Ge", "Hg", "S", "Zn", "S", "Zn", "S", "Zn", "S", "Zn", "S", "Zn", "S", "Zn", "S", "Cd", "S", "Cd", "S", "Zn", "S", "Cd", "S", "Cd", "S", "Cd", "S", "Cd", "S", "Zn", "S", "Cd", "S", "Hg", "S", "Zn", "S", "Zn", "S", "Zn", "S", "Zn", "S", "Zn", "S", "Zn", "S", "Cd", "S", "Cd", "S", "Zn", "S", "Cd", "S", "Cd", "S", "Cd", "S", "Cd", "S", "Zn", "S", "Cd", "S"], "positions_A": [[8.006, 0.124, 1.049], [7.99, 1.658, 2.973], [1.991, 3.067, 3.023], [1.982, 4.277, 0.913], [7.983, 0.209, 4.958], [7.987, 1.639, 6.949], [1.992, 3.055, 7.0], [1.992, 4.477, 5.009], [7.992, 0.224, 8.94], [7.993, 1.631, 10.931], [2.003, 3.037, 11.014], [1.996, 4.456, 9.01], [7.995, 0.204, 12.9], [8.001, 1.63, 14.851], [2.021, 2.982, 14.914], [2.002, 4.506, 12.988], [8.007, 5.718, 1.05], [7.991, 7.311, 2.942], [1.996, 8.715, 3.039], [2.0, 10.016, 0.995], [7.981, 5.884, 4.957], [7.987, 7.281, 6.976], [1.994, 8.692, 7.029], [1.994, 10.105, 5.038], [7.99, 5.872, 8.983], [7.99, 7.298, 10.975], [2.002, 8.704, 11.033], [1.996, 10.111, 9.022], [7.989, 5.899, 12.974], [7.988, 7.095, 15.095], [1.977, 8.529, 14.971], [2.004, 10.108, 13.06], [3.971, 0.138, 1.093], [3.986, 1.661, 3.01], [5.989, 3.059, 3.052], [5.992, 4.365, 1.016], [3.994, 0.213, 4.987], [3.992, 1.643, 6.974], [5.992, 3.054, 7.023], [5.99, 4.467, 5.033], [3.992, 0.225, 8.964], [3.995, 1.618, 10.964], [5.99, 3.034, 11.022], [5.992, 4.459, 9.025], [3.999, 0.236, 12.971], [3.992, 1.558, 15.012], [5.979, 2.974, 14.933], [5.993, 4.493, 13.0], [3.964, 5.708, 1.043], [3.985, 7.298, 2.936], [5.985, 8.721, 3.004], [5.982, 10.059, 0.971], [3.995, 5.88, 4.95], [3.993, 7.284, 6.959], [5.991, 8.692, 7.017], [5.988, 10.094, 5.021], [3.993, 5.869, 8.955], [3.998, 7.294, 10.937], [5.991, 8.708, 11.004], [5.992, 10.118, 9.002], [4.001, 5.904, 12.93], [4.005, 7.183, 14.986], [6.02, 8.545, 14.928], [5.994, 10.109, 13.022], [0.066, 0.102, 16.803], [0.004, 1.362, 19.112], [1.964, 2.653, 19.007], [1.89, 4.027, 17.019], [0.036, -0.153, 20.875], [0.133, 1.206, 22.776], [1.968, 2.651, 22.842], [2.001, 4.022, 20.926], [0.028, 5.528, 16.951], [0.129, 6.69, 19.01], [1.959, 8.146, 18.967], [1.982, 9.558, 17.073], [0.037, 5.335, 20.917], [0.004, 6.569, 22.904], [1.958, 8.182, 22.794], [1.867, 9.679, 20.744], [3.952, -0.091, 16.955], [3.998, 1.479, 18.973], [6.034, 2.657, 18.953], [6.114, 4.057, 17.012], [3.951, -0.174, 20.889], [3.88, 1.335, 22.909], [6.039, 2.656, 22.806], [5.989, 4.151, 20.753], [3.984, 5.558, 16.953], [3.879, 6.842, 19.149], [6.047, 8.136, 18.961], [6.012, 9.676, 16.943], [3.957, 5.352, 20.924], [4.002, 6.694, 22.814], [6.045, 8.181, 22.803], [6.116, 9.812, 20.867], [0.045, -0.123, 24.956], [0.002, 1.371, 27.02], [1.969, 2.674, 26.856], [1.874, 3.886, 24.853], [0.03, -0.174, 28.785], [0.119, 1.221, 30.725], [1.966, 2.753, 30.803], [1.995, 4.009, 28.787], [0.038, 5.33, 24.9], [0.132, 6.686, 26.829], [1.954, 8.166, 26.836], [2.005, 9.512, 24.945], [0.035, 5.33, 28.752], [-0.001, 6.728, 30.686], [1.977, 8.384, 30.793], [1.861, 9.688, 28.6], [3.942, -0.158, 24.943], [3.996, 1.476, 26.877], [6.023, 2.681, 26.854], [6.111, 4.008, 24.952], [3.947, -0.197, 28.784], [3.881, 1.323, 30.847], [6.033, 2.772, 30.8], [5.988, 4.15, 28.655], [3.951, 5.345, 24.953], [3.871, 6.83, 27.016], [6.043, 8.139, 26.838], [5.98, 9.662, 24.837], [3.953, 5.337, 28.813], [3.989, 6.755, 30.71], [6.008, 8.367, 30.827], [6.11, 9.816, 28.728]]}, "run_times": ["r²SCAN+rVV10 relaxation of a strained layer in VASP, 2 runs (4 to 32 atoms): 65 to 3,379 s each on 16 vCPUs (AMD EPYC, Intel Xeon).", "r²SCAN and HSE06 levels of a strained layer in VASP, 2 runs (4 to 32 atoms): 246 to 2,179 s each on 16 vCPUs (AMD EPYC, Intel Xeon).", "r²SCAN levels of a strained layer, without and with spin–orbit coupling, in VASP, 2 runs (4 to 32 atoms): 62 to 477 s each on 16 vCPUs (AMD EPYC, Intel Xeon).", "r²SCAN relaxation of the superlattice in VASP, 2 runs (128 atoms): 2,157 to 4,570 s each on 60 vCPUs (AMD EPYC)."]}